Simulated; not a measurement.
{"formula": "Cs2NpBr5Cl", "space_group": "I4mm", "property": "effective masses", "method": {"name": "r²SCAN+rVV10 without spin–orbit coupling or phonons, as the bare bands' conductivity masses, averaged over each edge's carriers at 300 K", "program": "The DFT code and BoltzTraP2 26.3.1"}, "notes": ["A carrier's mass is the harmonic mean over directions.", "The distance to the next band is the least at one k-point, among the states within 0.1 eV of the edge.", "The masses are averaged over magnetic domains.", "The moments are held in their order, which a real crystal may have lost at 300 K. Another order, even of nearly the same energy, can halve or double a heavy mass.", "In reality an actinide's 5f bands are much changed by spin–orbit coupling and by correlation, which are left out, so the figures for any edge that is made of them are only a rough guide.", "The remaining notes are on the crystal's structure and ground state.", "A partly filled 5f shell has several states in r²SCAN, and a calculation can end in one that is up to 0.1 eV per atom above the lowest, with another gap and another ranking of the magnetic orders.", "The ground state's moments on neptunium are the spins alone, without the orbital moments that spin–orbit coupling brings. The real moments on neptunium, and their order, may be quite different, or they may vanish.", "r²SCAN puts the filled 5f levels of neptunium too high and the empty ones too low, so the real gap may be much wider than r²SCAN's, as it was by 1.5 to 2 eV in our tests of three dioxides.", "With spin–orbit coupling a gap in r²SCAN+rVV10 is usually too narrow, so it needn't be nearer the real one than the gap without.", "r²SCAN+rVV10 can choose the wrong magnetic order, or give one to a crystal that really has none."], "caution": "Some of these results are doubtful; see the notes after them.", "values": {"electron_mass_mₑ": 12, "electron_masses_by_direction_mₑ": {"in the ab plane": 15, "along c": 8.5}, "electron_density_of_states_mass_mₑ": 13, "effective_density_of_conduction_states_at_300_K_per_cm3": 1.2e+21, "distance_to_the_next_conduction_band_of_its_spin_eV": 0.0, "hole_mass_mₑ": 22, "hole_masses_by_direction_mₑ": {"in the ab plane": 27, "along c": 16}, "hole_density_of_states_mass_mₑ": 13, "effective_density_of_valence_states_at_300_K_per_cm3": 1.2e+21, "distance_to_the_next_valence_band_of_its_spin_eV": 0.0}, "structure": {"cell": {"a": 7.731, "c": 10.853}, "sites": [["Cs", "4b", 0, 0.5, 0], ["Np", "2a", 0, 0, 0.2479], ["Br", "2a", 0, 0, 0.5019], ["Br", "8c", 0.2524, 0.2524, 0.2506], ["Cl", "2a", 0, 0, 0.0092]], "relaxed_in": "r²SCAN+rVV10", "starting_structure": "a calculated one from the Alexandria database"}, "ground_state": {"method": "r²SCAN+rVV10", "program": "dft", "energy_above_hull_meV_per_atom": 3, "magnetic_order": "antiferromagnetic"}, "notes_on_the_results": {"notes": ["HSE06 puts a band edge in another valley, so the masses may differ from these.", "The gap of these bands, 1.76 eV, is well under HSE06's, 3.27, so their edges may be other states than the real ones, or have other shapes.", "The magnetic cell is twice as large as the crystal's primitive cell. That folds the bands, so the next band can be the same one, brought from another wavevector.", "A check of the slopes at some points suggests that the interpolation makes the electrons about 8% too heavy.", "The remaining notes are on the crystal's structure and ground state.", "The spins lie 7.7 Å or more apart and hardly couple, so they would be paramagnetic at all but the lowest temperatures."], "on_the_method": {"known_error": "We have no test on magnets or on bands as narrow as its electrons' and holes', whose masses depend strongly on the functional, and whose real carriers often hop as small polarons."}}, "run_times": {"this_property": ["r²SCAN+rVV10 single point with band energies, 4 runs (18 atoms, 64 k-points, spin-polarised): from 1.7 min (bands at 26 k-points) to 6.3 min (bands at 320 k-points) on 16 vCPUs, summing to 15 min.", "BoltzTraP2, band interpolation and Boltzmann transport (18 atoms, 14 bands, 136 irreducible k-points): 3 s on 4 vCPUs (AMD EPYC).", "Together these used 3.9 vCPU-hours."]}}